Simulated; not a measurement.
{"formula": "MoBr2Cl2", "space_group": "C2/m", "property": "refractive index and optical absorption", "method": {"name": "r²SCAN+U+rVV10 by independent particles, moved to HSE06's gap, without excitons, local fields, phonons or spin–orbit coupling", "program": "dft", "known_error": "We have no test on magnets, and in our tests on 54 other crystals with direct gaps over 1.2 eV, it missed the refractive index measured below the gap by 3% on average."}, "notes": ["In a magnet one shift for all transitions is crude, and those within an ion's own shell, which colour many such crystals, are missing. Local fields would lower the index and the absorption most for light polarised perpendicular to its chains.", "The onsets share the error of HSE06's gap. In our one test on a magnet of a 4d or 5d metal HSE06's gap was about 2 eV wider than the measured one, and in 44 magnetic insulators of 3d metals it missed by 0.7 eV on average.", "The remaining notes are on the crystal's structure and ground state.", "r²SCAN+U+rVV10 can choose the wrong magnetic order, or give one to a crystal that really has none.", "With a U, an order of the d orbitals can distort a crystal far more than it really does."], "caution": "The crystal's structure or ground state is in some doubt; see the notes after the results.", "values": {"refractive_index_at_long_wavelengths": 2.35, "electronic_permittivity": 5.56, "refractive_index_at_589_nm": 3.18, "refractive_index_at_589_nm_by_polarisation": {"at 53° from c": 2.27, "at 16° from a": 3.34, "at 9° from b": 3.91}, "birefringence_at_long_wavelengths": 0.375, "birefringence_at_589_nm": 1.635, "abbe_number": null, "onset_of_direct_absorption_at_1_per_μm_eV": 1.43, "onset_above_band_gap_eV": 0.19, "onset_of_direct_absorption_at_10_per_μm_eV": 2.08, "direct_absorption_at_589_nm_per_μm": 13, "efficiency_of_an_ideal_solar_cell_0.5_μm_thick_by_direct_absorption_percent": 24.3}, "structure": {"cell": {"a": 11.422, "b": 8.09, "c": 7.485, "beta": 129.23}, "sites": [["Mo", "4i", -0.0003, 0, -0.247], ["Br", "4i", 0.208, 0, 0.2043], ["Br", "4i", 0.2022, 0, 0.6988], ["Cl", "8j", -0.0001, 0.2862, 0.2466]], "relaxed_in": "r²SCAN+U+rVV10 (U = 2.7 eV on Mo)", "starting_structure": "a calculated one from the Open Quantum Materials Database"}, "ground_state": {"method": "r²SCAN+U+rVV10", "program": "dft", "energy_above_hull_meV_per_atom": 116, "magnetic_order": "antiferromagnetic"}, "notes_on_the_results": {"notes": ["Every transition is moved up by 0.46 eV, which makes the least direct gap 1.27 eV, as in HSE06. The band gap in HSE06 is 1.24 eV, and without phonons nothing is absorbed between the two.", "The transition across r²SCAN+U+rVV10's least direct gap is weak: its Kane energy 2|p|²/m is 0.02 eV, as a mean over polarisations. The first transition at that point whose mean Kane energy is 1 eV or more lies 2.53 eV higher.", "Some polarisation reaches 1 per μm at 1.27 eV, and at 2.11 eV all of them do, a spread of 0.84 eV. The first polarisation lies at 22° from a and the last at 53° from c, 55° apart. In between, the strongest absorption falls back to 0.39 per μm, at 1.78 eV.", "Up to 8 eV, the mean ε₂, smoothed by 0.1 eV, has 6 peaks, of which the lowest in energy and the most prominent are 0.53 at 1.6 eV, 5.0 at 2.3 eV, 3.9 at 3.9 eV and 5.1 at 5.1 eV.", "Light of 589 nm lies above the direct gap, so the index there is the real part of a complex one, which we haven't tested and which can change fast with the wavelength. The mean index doesn't rise from 656 nm to 486, where it is 2.77 and 2.03, so it has no Abbe number.", "The mean indices, the absorption, its onsets and the efficiency are from n and k averaged over the three principal polarisations, whose permittivities are the eigenvalues of the complex tensor. The electronic permittivity is the mean of those eigenvalues in the static limit, and so needn't be the mean index squared. At 589 nm the three polarisations have indices of 2.28, 3.37 and 3.90, and coefficients 4πk/λ of 1.0, 11 and 27 per μm. The principal polarisations aren't all linear here, so their indices differ from those of linear ones, which give the birefringence. The onsets that are given for single polarisations are for linear ones, which needn't be these. Where the polarisations differ much, a real film or powder can be far from their mean, depending on its grains' size and orientation.", "Sunlight (AM1.5G) offers 38.2 mA/cm² above the band gap of 1.24 eV, of which a film 500 nm thick on a mirror, with no reflection at its front, absorbs 28.3. With only the radiative loss of a perfect absorber with that gap, a film's efficiency would be 24.3%.", "The remaining notes are on the crystal's structure and ground state.", "A U works against bonds between atoms of Mo or W, and favours moments in their place. In this crystal, atoms of Mo or W have moments, and their polyhedra share edges or faces. Not all such neighbours really bond. But if these do, their moments, their couplings and the gap may be false, and a form with shorter bonds may be more stable.", "The gap in r²SCAN+U+rVV10 may be too narrow, but a U on Mo or W can also open a gap in a crystal that is really a metal."]}, "run_times": {"this_property": ["HSE06 single point with band energies, 2 runs (20 atoms, 18 k-points, bands at 6 k-points, spin-polarised): 59 to 86 s each on 32 vCPUs (Intel Xeon).", "PBEsol+U single point, 2 runs (20 atoms, 6 k-points, spin-polarised): 9 to 15 s each on 4 vCPUs (Intel Xeon).", "PBEsol+U search for the lowest filling of the orbitals (20 atoms, 6 k-points, spin-polarised, light settings): 2.4 min on 4 vCPUs (Intel Xeon).", "r²SCAN+U+rVV10 single point with independent-particle optics (20 atoms, 128 k-points, 32-point k-mesh for the optics, 200 bands, k·p interpolation between the k-points, spin-polarised): 3.2 min on 16 vCPUs (Intel Xeon).", "r²SCAN+U+rVV10 single point with independent-particle optics (20 atoms, 128 k-points, 1 k-point for the optics, 51 empty bands, spin-polarised): 2.0 min on 16 vCPUs (Intel Xeon).", "Together these used 2.9 vCPU-hours."]}}